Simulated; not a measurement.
{"formula": "TiFe4Al3", "space_group": "P4/mmm", "property": "altermagnetism and spin splitting", "method": {"name": "r²SCAN", "program": "dft", "known_error": "Its classing of a given order agreed with a second analysis for all 137 antiferromagnets in our tests, so it is as sure as the calculated order and structure."}, "notes": ["These values belong to the calculated collinear order, which may well not be the real one, and another order would have others.", "The remaining notes are on the crystal's structure and ground state.", "r²SCAN puts the magnetic metals Cr, Fe and Co too low in energy beside many of their compounds, so one that has been made can seem unstable, most of all where that element is among its competing phases.", "r²SCAN can give a metal moments that are too large, or that the real one lacks, and can choose the wrong order."], "caution": "The crystal's structure or ground state is in some doubt; see the notes after the results.", "structure": {"cell": {"a": 2.972, "c": 11.157}, "sites": [["Ti", "1a", 0, 0, 0], ["Fe", "2h", 0.5, 0.5, 0.13], ["Fe", "2h", 0.5, 0.5, 0.3832], ["Al", "1b", 0, 0, 0.5], ["Al", "2g", 0, 0, 0.2498]], "relaxed_in": "r²SCAN", "starting_structure": "a calculated one from the Alexandria database"}, "values": {"is_altermagnet": false, "largest_spin_moment_within_a_sphere_μB": 2.15}, "ground_state": {"method": "r²SCAN", "program": "dft", "energy_above_hull_meV_per_atom": 93, "magnetic_order": "antiferromagnetic"}, "notes_on_the_results": {"notes": ["In the calculated order, spins are parallel out to 2.61 Å, and opposed in half of the Fe2–Fe2 pairs at 2.97 Å and in half at 3.95 Å. That leaves out the Fe atoms with smaller moments. An element's sites are numbered as they come in the structure. The real crystal's pattern can be another.", "It isn't an altermagnet, since a translation takes one spin's atoms to the other's, which makes the two spins' bands the same at every k-point. None of the orders that were searched is one.", "The remaining notes are on the crystal's structure and ground state.", "In its magnetic order, a distortion strains the crystal by up to 0.2%, which is averaged out in the structure that is given."]}}